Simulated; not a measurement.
{"formula": "Li6MgBr8", "space_group": "Fm-3m", "property": "Seebeck coefficient against doping and temperature", "of": {"carriers": "electrons"}, "method": {"name": "Boltzmann equation at a constant relaxation time, on HSE06's bands with spin–orbit coupling, as our own script fitted them to its levels and r²SCAN's", "program": "The DFT code and BoltzTraP2 26.3.1", "known_error": "In our only tests with gaps over 1 eV in r²SCAN, on three oxides and TiCoSb, whose gaps reach 2.2 eV, it fell short of all 14 measured coefficients, typically by a third."}, "notes": ["BoltzTraP2 interpolated the bands from 36 k-points that symmetry leaves distinct, and misses further points near the edges by about 3 meV.", "Each mass is that of one parabolic band with as many electrons and the same conductivity or Seebeck coefficient.", "While one sign of carrier conducts, the coefficient depends on how the relaxation time changes with energy, and not on its length. The second set of values has scattering in proportion to the density of states, which in doped crystals missed measurements by more, nearly always falling short, and sometimes had the wrong sign.", "The highest power factor is sought among the dopings of 10¹⁷ to 10²¹ per cm³ that give the coefficient the carriers' own sign, and leave the Fermi level within 0.5 eV of the gap.", "Doping only moves the Fermi level in the static crystal's bands, which is crude at 10²¹ per cm³. Phonon drag and polarons are left out, and whether the crystal can be so doped or so heated isn't calculated.", "The remaining notes are on the crystal's structure and ground state.", "The gap of a halide in r²SCAN is typically 25 to 35% too narrow, by our tests."], "caution": "Some of these results are doubtful; see the notes after them.", "values": {"net_doping_per_cm3": [1e+18, 1e+19, 1e+20, 1e+21], "seebeck_coefficient_microvolt_per_K": {"300 K": [-352, -168, -47, null], "600 K": [-442, -249, -90, null], "900 K": [-496, -300, -127, null]}, "seebeck_coefficient_with_scattering_by_density_of_states_microvolt_per_K": {"300 K": [-303, -128, -27, null], "600 K": [-393, -202, -57, null], "900 K": [-444, -250, -84, null]}, "conductivity_over_relaxation_time_1e18_per_ohm_m_s": {"300 K": [0.083, 0.82, 7.6, null], "600 K": [0.08, 0.8, 7.5, null], "900 K": [0.078, 0.77, 7.3, null]}, "fermi_level_above_the_conduction_band_bottom_eV": {"300 K": [-0.04, 0.04, 0.22, null], "600 K": [-0.13, 0.0, 0.21, null], "900 K": [-0.25, -0.06, 0.19, null]}, "conductivity_mass_in_electron_masses": {"300 K": [0.34, 0.34, 0.37, null], "600 K": [0.35, 0.35, 0.38, null], "900 K": [0.36, 0.36, 0.39, null]}, "seebeck_mass_in_electron_masses": {"300 K": [0.33, 0.33, 0.34, null], "600 K": [0.34, 0.34, 0.34, null], "900 K": [0.34, 0.34, 0.35, null]}, "highest_power_factor_over_relaxation_time_1e10_W_per_m_K2_s": {"300 K": 2.4, "600 K": 6.6, "900 K": 12}, "doping_at_that_power_factor_per_cm3": {"300 K": 2e+19, "600 K": 5e+19, "900 K": 9e+19}, "seebeck_coefficient_at_that_power_factor_microvolt_per_K": {"300 K": -130, "600 K": -135, "900 K": -136}, "gap_of_these_bands_eV": 5.77}, "structure": {"cell": {"a": 10.98}, "sites": [["Li", "24d", 0, 0.25, 0.25], ["Mg", "4a", 0, 0, 0], ["Br", "8c", 0.25, 0.25, 0.25], ["Br", "24e", 0.2433, 0, 0]], "relaxed_in": "r²SCAN", "starting_structure": "a calculated one from the Materials Project"}, "ground_state": {"method": "r²SCAN", "program": "dft", "energy_above_hull_meV_per_atom": 4, "magnetic_order": "none"}, "notes_on_the_results": {"notes": ["The bands are r²SCAN's, corrected by a fit to HSE06's own levels at 38 k-points. Near the edges the fit misses a point that is left out of it by about 1 meV, on average.", "The bands have a gap of 5.77 eV, against a gap of 5.40 eV in r²SCAN with spin–orbit coupling.", "Within 0.3 eV of their bottom, the conduction bands have minima at Γ (one valley).", "A null Seebeck coefficient at one doping is where the Fermi level would lie over 0.5 eV beyond the gap, which wasn't calculated."]}, "run_times": {"this_property": ["r²SCAN+SOC single point with band energies, 3 runs (15 atoms, 3×3×3 k-mesh): from 9 s (bands at 10 k-points) to 18 s (bands at 36 k-points) on 16 vCPUs (Intel Xeon), summing to 38 s.", "r²SCAN+SOC single point with band energies (15 atoms, 3×3×3 k-mesh, bands at 3 k-points): 7 s on 4 vCPUs (AMD EPYC).", "Gaussian-process model of a hybrid's correction to the bands, 3 runs: 1 to 2 s each on 4 vCPUs, summing to 5 s.", "HSE06+SOC single point with band energies, 2 runs (15 atoms, 16 k-points, light settings): 1.8 min (bands at 15 k-points) and 2.1 min (bands at 20 k-points) on 16 vCPUs (Intel Xeon).", "BoltzTraP2, band interpolation and Boltzmann transport (15 atoms, 18 bands, 36 irreducible k-points): 7 s on 4 vCPUs (AMD EPYC).", "BoltzTraP2, band interpolation and search for valleys (15 atoms, 18 bands, 36 irreducible k-points): 3 s on 4 vCPUs (AMD EPYC).", "Together these used 74 vCPU-minutes."]}}